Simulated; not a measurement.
{"formula": "Sr2Mn2Ni15", "space_group": "R-3m", "property": "magnetic ground state among collinear orders", "method": {"name": "r²SCAN", "program": "dft", "known_error": "On metals of V to Ni other than oxides and halides in our tests, it told rightly whether a magnet has a net moment or is an antiferromagnet in 82 of 96, made strong magnets' net moments 14% too large on average, and gave moments to 13 of 22 that have no magnetic order. Its competing phases and elements may have used any of our builds. Put on one zero, their energies agreed within 0.13 meV per atom in nine of ten, but about one magnetic run in fifty ended in another state."}, "notes": ["The moments are spins alone, and a site's is that within a sphere whose radius is about 0.4 of its atom's shortest bond.", "A label such as Ni1 counts that element's sites, in the structure's order.", "Moments that are too large can reverse the polarisation's sign, as they do in iron.", "In our tests r²SCAN made most magnetic metals' net moments too large, a few by over half. A weak moment can be several times too large, and even a large one may not be real."], "caution": "Some of these results are doubtful; see the notes after them.", "values": {"magnetic_order": "ferromagnetic", "kind_of_order_is_decided_in_this_method": true, "net_moment_μB_per_formula_unit": 16.24, "magnetisation_T": 0.76, "site_moments_μB": {"Sr": -0.04, "Mn": 3.73, "Ni1": 0.64, "Ni2": 0.7, "Ni3": 0.62}, "spin_polarisation_at_fermi_level_percent": -67, "list_of_orders": [{"order": "parallel spins", "energy_meV_per_magnetic_atom": 0}, {"order": "spins opposed in none of the Mn–Mn pairs at 2.52 Å, 1/3 at 5.11 Å and 1/3 at 7.43 Å", "energy_meV_per_magnetic_atom": 16.3}, {"order": "spins opposed in none of the Mn–Mn pairs at 2.52 Å, 1/3 at 5.11 Å and 2/3 at 7.43 Å", "energy_meV_per_magnetic_atom": 16.7}, {"order": "spins opposed in all of the Mn–Mn pairs at 2.52 Å, 2/3 at 5.11 Å and 1/3 at 7.43 Å", "energy_meV_per_magnetic_atom": 25}]}, "structure": {"cell": {"a": 8.434, "c": 12.199}, "sites": [["Sr", "6c", 0, 0, 0.3504], ["Mn", "6c", 0, 0, 0.1035], ["Ni", "9d", 0.5, 0, 0.5], ["Ni", "18f", 0.2857, 0, 0], ["Ni", "18h", 0.1623, 0.8377, 0.1772]], "relaxed_in": "r²SCAN", "starting_structure": "a calculated one from the Alexandria database"}, "ground_state": {"method": "r²SCAN", "program": "dft", "energy_above_hull_meV_per_atom": 58}, "notes_on_the_results": {"notes": ["By their coarse meshes of k-points, the list's energies can be several meV off.", "The polarisation is averaged over about 0.1 eV, and is negative since it favours the minority spin.", "This is the lowest state found from ten collinear starts. The list's distances and energies, per Mn or Ni atom, are from rougher runs with fewer k-points, on the structure relaxed from parallel spins. With the two compared states relaxed and with the full k-points, the best other state (spins opposed in none of the pairs at 2.52 Å, 1/3 at 5.11 Å and 2/3 at 7.43 Å) lies 16.3 meV per Mn or Ni atom higher. The list leaves out further states, from +26 up."]}}